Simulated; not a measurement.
{"formula": "CsLi2Cl2F", "space_group": "Cmcm", "property": "effective masses", "method": {"name": "r²SCAN+rVV10 without spin–orbit coupling or phonons, as the bare bands' conductivity masses, averaged over each edge's carriers at 300 K", "program": "The DFT code and BoltzTraP2 26.3.1", "known_error": "We have no test on bands as narrow as its holes', whose masses depend strongly on the functional, and whose real carriers often hop as small polarons, while in our tests the electrons' masses of 12 semiconductors were 8% off HSE06's."}, "notes": ["A carrier's mass is the harmonic mean over directions.", "The distance to the next band is the least at one k-point, among the states within 0.1 eV of the edge.", "Spin–orbit coupling splits a degenerate valence top, and can make the holes' density-of-states mass lighter.", "Coordinates of k are in the reciprocal axes of the conventional cell.", "The remaining notes are on the crystal's structure and ground state.", "The gap of a halide in r²SCAN+rVV10 is typically 25 to 35% too narrow, by our tests."], "values": {"electron_mass_mₑ": 0.49, "electron_masses_by_direction_mₑ": {"along b": 0.46, "along a": 0.48, "along c": 0.54}, "electron_density_of_states_mass_mₑ": 0.49, "effective_density_of_conduction_states_at_300_K_per_cm3": 8.5e+18, "conduction_bottom_at": "Γ", "distance_to_the_next_conduction_band_eV": 0.53, "hole_mass_mₑ": 4.4, "hole_masses_by_direction_mₑ": {"along b": 3.0, "along c": 3.0, "along a": 31}, "hole_density_of_states_mass_mₑ": 15, "effective_density_of_valence_states_at_300_K_per_cm3": 1.4e+21, "valence_top_at": "zone-boundary point k = (0, 0, 0.5)", "distance_to_the_next_valence_band_eV": 0.0}, "structure": {"cell": {"a": 9.377, "b": 11.223, "c": 5.372}, "sites": [["Cs", "4c", 0, 0.1664, 0.25], ["Li", "8e", 0.3676, 0, 0], ["Cl", "8g", 0.2244, 0.8813, 0.25], ["F", "4c", 0, 0.5406, 0.25]], "relaxed_in": "r²SCAN+rVV10", "starting_structure": "a calculated one from the Alexandria database"}, "ground_state": {"method": "r²SCAN+rVV10", "program": "dft", "energy_above_hull_meV_per_atom": 71, "magnetic_order": "none"}, "notes_on_the_results": {"notes": ["Two bands meet at the valence top, to within 5 meV."]}, "run_times": {"this_property": ["r²SCAN+rVV10 single point with band energies, 6 runs (12 atoms, 48 k-points): from 8 s (bands at 45 k-points) to 16 s (bands at 259 k-points) on 16 vCPUs, summing to 66 s.", "r²SCAN+rVV10 single point with band energies (12 atoms, 48 k-points, bands at 1 k-point): 10 s on 4 vCPUs (Intel Xeon).", "BoltzTraP2, band interpolation and Boltzmann transport (12 atoms, 7 bands, 610 irreducible k-points): 21 s on 4 vCPUs (AMD EPYC).", "Together these used 20 vCPU-minutes."]}}